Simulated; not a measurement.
{"formula": "MgGa2HfO6", "space_group": "R3", "property": "Bader charges", "method": {"name": "r²SCAN, with Bader's analysis of the density", "program": "our DFT code", "known_error": "In our tests on over 100 crystals, our DFT code's and VASP's mean charges of an element differed by 0.01 e in the median, and by about 0.3 e at most, in perchlorates, where our DFT code's match a calculation with all the electrons."}, "notes": ["A Bader charge is not an oxidation state: in a salt it's usually smaller, and in an alloy it also counts how the atoms share the space.", "Our own script averages the atoms' charges, and gives any maximum of the density on a bond between two like atoms of a non-metal or metalloid to those atoms.", "The values leave out spin–orbit coupling.", "The remaining notes are on the crystal's structure and ground state.", "The gap in r²SCAN is typically 20 to 30% too narrow, by our tests."], "structure": {"cell": {"a": 5.135, "c": 13.775}, "sites": [["Mg", "3a", 0, 0, 0], ["Ga", "3a", 0, 0, 0.2137], ["Ga", "3a", 0, 0, 0.7077], ["Hf", "3a", 0, 0, 0.4964], ["O", "9b", 0.0405, 0.3528, 0.7729], ["O", "9b", 0.0441, 0.6869, 0.2725]], "relaxed_in": "r²SCAN", "starting_structure": "a calculated one from the Alexandria database"}, "values": {"mean_charges_e": {"Mg": 1.76, "Ga": 1.98, "Hf": 2.7, "O": -1.41}, "mean_basin_volumes_Å3": {"Mg": 4.7, "Ga": 7.2, "Hf": 10.0, "O": 12.6}}, "ground_state": {"method": "r²SCAN", "program": "our DFT code", "energy_above_hull_meV_per_atom": 103, "magnetic_order": "none"}, "run_times": {"this_property": ["Our DFT code, r²SCAN single point with Bader charges (10 atoms, 432 k-points): 23 s on 4 vCPUs (AMD EPYC)."]}}